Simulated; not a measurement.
{"formula": "AgZnPO4", "space_group": "P2_1", "property": "band gap", "method": {"name": "HSE06, without phonons or spin–orbit coupling, but for the values that name the coupling", "program": "dft", "known_error": "In our tests on 80 compounds of Cu or Ag, HSE06 missed the measured gap by 0.35 eV on average, and was usually too narrow."}, "notes": ["HSE06's band edges were sought on its k-mesh, at points where the ground state's bands lie at or near their edges, and where its own levels pointed to a narrower gap. So a place that symmetry doesn't fix is usually taken from those bands, and is only rough.", "Coordinates of k are in the reciprocal axes of the conventional cell."], "values": {"band_gap_eV": 3.89, "gap_type": "indirect", "valence_top_at": "near k = (0.33, 0, 0.22)", "conduction_bottom_at": "Γ", "least_direct_gap_eV": 3.94, "least_direct_gap_at": "Γ", "band_gap_with_spin_orbit_eV": 3.83}, "structure": {"cell": {"a": 5.009, "b": 8.322, "c": 8.889, "beta": 90.42}, "sites": [["Ag", "2a", 0.0392, 0, -0.0018], ["Ag", "2a", 0.459, 0.0055, 0.5073], ["Zn", "2a", 0.0555, 0.6927, 0.6689], ["Zn", "2a", 0.4785, 0.6879, 0.171], ["P", "2a", 0.0211, 0.3098, 0.6652], ["P", "2a", 0.4368, 0.2979, 0.1655], ["O", "2a", 0.1574, 0.7789, 0.474], ["O", "2a", 0.1641, 0.8195, 0.1967], ["O", "2a", 0.1734, 0.4703, 0.6519], ["O", "2a", 0.2301, 0.1745, 0.6821], ["O", "2a", 0.2565, 0.798, 0.8266], ["O", "2a", 0.3243, 0.2101, 0.3039], ["O", "2a", 0.3289, 0.4717, 0.163], ["O", "2a", 0.3403, 0.2139, 0.0199]], "relaxed_in": "r²SCAN", "starting_structure": "a calculated one from the Alexandria database"}, "ground_state": {"method": "r²SCAN", "program": "dft", "energy_above_hull_meV_per_atom": 9, "band_gap_eV": 2.51, "magnetic_order": "none"}, "notes_on_the_results": {"notes": ["The gap with spin–orbit coupling is HSE06's, less the 0.06 eV that the coupling takes from the gap in r²SCAN on this structure.", "The remaining notes are on the crystal's structure and ground state.", "The crystal lies 9 meV per atom above another structure of this formula, a measured one (COD 2228075) in space group P2_1/c."]}, "run_times": {"this_property": ["HSE06 single point with band energies (28 atoms, 45 k-points, bands at 8 k-points): 58 s on 16 vCPUs (AMD EPYC).", "r²SCAN+SOC single point with band energies (28 atoms, 24 k-points, with a search for the band edges over many further k-points): 2.3 min on 16 vCPUs (AMD EPYC).", "Together these used 53 vCPU-minutes.", "Of these, the runs added for a study of the band edges with spin–orbit coupling (methods run: r²SCAN+SOC) used 37 vCPU-minutes.", "A calculation may also rest on runs that weren't added for it."]}}